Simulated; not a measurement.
{"fragment": "CH3C(CH2)CH3", "formula": "C4H8", "face": "TiN(100)", "about": "Part of a network of reactions for the thermal atomic layer deposition of TiN on itself. The slab was cut from the crystal at rev-vdW-DF2's lattice (a = 4.230 Å), and is 6.4 Å thick, with its lowest 50% of atoms held and N and Ti outermost. In rev-vdW-DF2 it had the lowest surface energy of 6 endings with the film's own formula, of 6 low-index faces that aren't polar, each in its smallest cell. In rev-vdW-DF2's tests of this slab with Cl, CO and an adatom, a finer k-mesh than the energies' moved an energy of adsorption by up to 0.03 eV (1.4%), a wider cell (where the site was the same) by 0.010 eV (0.5%), and more held layers by 0.12 eV (6.2%), where the percentages are of those energies' mean size. Its low work function can bring the program's warning of density in the vacuum, but 7.5 Å more vacuum moved the energies of NH₃, NH₂ and Br by under 0.001 eV (0.1% of their binding). Vibrations are taken on a rigid slab, so by the reduced mass the stretch of a bond to one of its N, other than H's, can be a quarter or more too low.", "method": "Plane-wave PAW DFT. rev-vdW-DF2 made the structures and vibrations, from starts that learned potentials proposed, and r²SCAN+rVV10, optB88-vdW and RPBE are single points on those structures. optB88-vdW is close kin to rev-vdW-DF2, so their agreement shows little, and RPBE has no dispersion, so it binds large fragments too weakly. A star marks what is adsorbed. Each fragment is alone in its cell on a clean face, where a film that grows is crowded and rough. Energies are electronic, with no zero-point energy unless they say so. The slab is Ti48N48, with its lowest 48 atoms held, in a cell of 1.07 nm² by 25 Å, with a dipole correction. Its k-mesh is 2×2 shifted for structures and 3×3 for energies, which are extrapolated from a Gaussian smearing of 0.2 eV. Each energy had a search for lower electronic states. rev-vdW-DF2's also tested for a magnet, and the other methods have spin only where it found one. Free molecules and solids were relaxed in rev-vdW-DF2 too, in cells and meshes of their own, and each method has one cutoff for them and the slab. Atoms count as bonded within 1.22 times the sum of their covalent radii plus 0.1 Å, and hollows of different stacking aren't told apart. Wavenumbers are with the slab held still, so by the reduced mass the stretch of a bond to one of its atoms is too low, by up to about half where that atom is much the lighter.", "search": "The learned potential PET-MAD relaxed 112 starts, which were made by docking it at random sites. It then tried 64 changes to the lowest. Another learned potential relaxed 144 more starts. DFT relaxed 4 of the proposed structures.", "known_errors": ["Against 9 binding energies of H, O and small molecules on Ru, Rh and Ir, derived from measurements, the mean absolute error was 0.33 eV (29% of the mean size) in rev-vdW-DF2, 0.49 (43%) in r²SCAN+rVV10, 0.33 (29%) in optB88-vdW and 0.29 (25%) in RPBE. In rev-vdW-DF2, all of them were too strong. RPBE's error is mostly that of NH₃ and two alkanes, which it binds too weakly or not at all. In rev-vdW-DF2, 7 differences between them of over 0.2 eV (0.61 on average) were 25% off, and 100% had the right sign. So rev-vdW-DF2 missed our pass mark (0.2 eV and 25%, with differences under 50% off and 85% right in sign). Trends between faces are barely tested. No measured case had a halogen, a precursor or a large ligand, or was on Mo or a compound.", "A random 75 early fragments were searched again, about three times as hard and from another seed. In rev-vdW-DF2 that found a state over 0.1 eV lower (3% of a mean formation energy) in 6 of them, by at most 0.8 eV. The larger ones among them had had about 50 to 65 starts on PET-MAD, where later ones have 112."], "adsorption_energy_eV": {"reaction": "CH3C(CH2)CH3(g) → CH3C(CH2)CH3*", "rev-vdW-DF2": -0.64, "r²SCAN+rVV10": -0.79, "optB88-vdW": -0.76, "RPBE": 0.29, "range": "1.08 eV, 174% of their mean size (0.15 eV without RPBE)", "signs": "differ, but only by RPBE's"}, "formation_energy_eV": {"reaction": "4 CH4(g) → CH3C(CH2)CH3* + 4 H2(g)", "rev-vdW-DF2": 2.65, "r²SCAN+rVV10": 2.91, "optB88-vdW": 2.51, "RPBE": 3.97, "range": "1.46 eV, 49% of their mean size (0.40 eV without RPBE)", "signs": "agree"}, "desorption": {"about": "Whole, by detailed balance with an ideal gas, assuming that every collision sticks with no barrier, on 15 sites a nm². It may react sooner. The adsorbate's atoms vibrate harmonically on a rigid slab, with imaginary modes and those under 50 cm⁻¹ raised to that, which understates the entropy of what is loosely bound.", "°C": [200, 300, 400], "rev-vdW-DF2_zero_point_change_on_adsorbing_eV": 0.02, "free_energy_of_adsorption_at_10_Pa_eV": {"rev-vdW-DF2": [0.57, 0.81, 1.05], "r²SCAN+rVV10": [0.43, 0.67, 0.91], "optB88-vdW": [0.46, 0.7, 0.93]}, "log10_rate_constant_per_s": {"rev-vdW-DF2": [10.1, 11.1, 11.8], "r²SCAN+rVV10": [8.6, 9.9, 10.7], "optB88-vdW": [8.9, 10.1, 11.0], "range": [1.5, 1.2, 1.1]}, "unbound_at_this_structure_or_too_weakly_bound_for_a_rate_in": ["RPBE"]}, "in_rev-vdW-DF2": {"bonded": "no bond to the slab", "bonds_to_the_slab_Å": "none, and the nearest contact is 2.74 Å", "own_bonds_Å": {"C1–C4": 1.35, "C4–C5": 1.5, "C4–C9": 1.5}, "bader_charge_e": -0.06, "bader_charges_e": {"C1": -0.12, "C4": -0.02, "C5": 0.01, "C9": 0.01}, "work_function_eV": {"clean": 3.17, "with_it": 2.8}, "largest_move_of_a_slab_atom_Å": 0.07, "wavenumbers_cm-1": "49 65 69 90 132 180 213 239 382 420 429 706 802 855 931 947 970 1040 1050 1261 1342 1344 1376 1409 1426 1439 1455 1613 2888 2892 2946 2948 3008 3009 3040 3128", "structure_Å": "C1 0.00 0.00 2.63; H2 0.74 -0.80 2.61; H3 0.37 1.03 2.61; C4 -1.31 -0.27 2.84; C5 -1.81 -1.67 3.03; H6 -1.05 -2.42 2.78; H7 -2.13 -1.83 4.07; H8 -2.72 -1.84 2.41; C9 -2.32 0.83 3.02; H10 -2.68 0.85 4.07; H11 -3.22 0.64 2.40; H12 -1.91 1.82 2.78"}, "run_times": ["a search for a fragment's poses with the learned potential PET-MAD (108 atoms): 378 s on 16 vCPUs (AMD EPYC).", "relaxations with a learned potential, and not DFT (108 atoms): 19 s on one shared H100.", "rev-vdW-DF2 relaxation of a slab, 5 runs (96 to 108 atoms): 72 to 261 s each on 16 vCPUs (AMD EPYC, Intel Xeon).", "rev-vdW-DF2 single point on a slab, with a search for lower electronic states, 3 runs (96 to 108 atoms): 53 to 339 s each on 16 vCPUs (AMD EPYC, Intel Xeon).", "r²SCAN+rVV10 single point on a slab, with a search for lower electronic states, 2 runs (96 to 108 atoms): 141 to 322 s each on 16 vCPUs (AMD EPYC, Intel Xeon).", "optB88-vdW single point on a slab, with a search for lower electronic states, 2 runs (96 to 108 atoms): 53 to 76 s each on 16 vCPUs (AMD EPYC).", "RPBE single point on a slab, with a search for lower electronic states, 2 runs (96 to 108 atoms): 111 to 125 s each on 16 vCPUs (AMD EPYC, Intel Xeon).", "rev-vdW-DF2 force constants of an adsorbate by finite differences in the DFT code, 2 runs (108 atoms): 834 to 1,939 s each on 16 vCPUs (Intel Xeon)."]}